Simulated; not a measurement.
{"material": "amorphous Al₁O₀.₃₃N₀.₇₈ on Ge", "family": "amorphous insulators on silicon, germanium and other cubic channels", "design": {"channel": "Ge", "host": "Al", "guest": null, "share": 0.1, "nitrogen": 0.7}, "what": "one periodic stack of amorphous Al₁O₀.₃₃N₀.₇₈ and Ge(001), with two interfaces", "formula": "Al82Ge88N72O31", "method": "A stack is periodic, with two abrupt interfaces on Ge(001), and has no native oxide, interlayer, hydrogen or fixed charge. The insulator has just enough extra anions to take the electrons of the faces' cut bonds. The insulator was melted and quenched between the faces by the learned potential PET-MAD, with every mass set to 25 u, under restraints that keep the channel whole, its back bonds free of anions, the anions apart and the film unpolarised. Then r²SCAN relaxed it for up to about eight steps at one k-point, with the channel's inner planes held, and lined up the two sides by the potentials at their atoms. The insulator's edges are medians over 6 cells of the glass alone, which PET-MAD quenched and r²SCAN relaxed. They are from PBE0 with 1/ε∞ of exact exchange, in one snapshot of PET-MAD's zero-point and 300 K vibrations. The channel's edges are HSE06's at r²SCAN's lattice, with the valence edge raised as spin–orbit coupling raises r²SCAN's. The code is our DFT code, but for the channel's lattice and spin–orbit shift and the glass's ε∞, which are VASP's.", "check_against_measurements": {"summary": "This method failed its check, against internal photoemission from one group on 12 channels and photoemission from seven groups on silicon. Between channels, a change in the insulator's conduction edge over the channel's valence edge was 0.68 eV off (root mean square), where 0.5 was allowed and predicting no change gives 0.70. A change of insulator was 0.69 eV off for electrons, against 0.64, and 0.87 for holes, against 0.92. Without silica, both were about twice as far off as predicting no change. Against internal photoemission, the conduction edges of insulators other than silica lay 0.5 eV too low on silicon, on average, and 0.5 eV too high on germanium. Barriers for holes were 0.7 eV too high on average, and Al₂O₃'s and HfO₂'s on silicon 0.9 to 2.3 eV too high. Nine of the alloy channels weren't compared, SiGe among them. The channel's gap, which the barrier for electrons subtracts, is unchecked, as are the density, the permittivity and the bonds.", "properties": {}}, "caveats": ["The potential feels no long-range field, and it sets where the ions near the interface end up, and so the interface's dipole. Melting eight pairs again in r²SCAN moved their mean barriers by up to 0.7 eV, and the standard errors leave that out.", "A stack has a gap if r²SCAN gives it over 0.3 eV at its one k-point. The others are averaged in, and the mean is unsound if they are the majority.", "By our own rule, a cell is partly crystallised if its cations' strongest Bragg peak is over half a perfect crystal's. Glassy ones have 0.15 to 0.4 of it, and some lie between.", "The hybrid's gaps of these glasses can miss those of real films by about 2 eV either way. Silica's is 9.9 eV against a measured 8.9 (Afanas'ev and Stesmans, 2000)."], "this_stack": {"electron_barrier_ev": null, "hole_barrier_ev": null, "r2scan_gap_at_one_k_point_ev": 0.095}, "mean_of_all_stacks": {"electron_barrier_ev": null, "hole_barrier_ev": null, "percent_with_a_gap": 10.0}, "partly_crystallised": false, "strongest_bragg_peak_of_the_cations": 0.138, "mean_atom_of_the_channel_faces": {"bonds_to_insulator_anions": 1.688, "bonds_to_insulator_cations": 0.438, "bonds_along_the_face": 0.25, "share_with_under_four_bonds": 0.0}, "largest_force_left_ev_angstrom": 0.066, "quench_ps": 13.8, "structure_from_learned_potential": {"lattice_angstrom": [[11.361, 0.0, 0.0], [0.0, 11.361, 0.0], [0.0, 0.0, 33.24]], "sites_fractional": [["Ge", 0.9398, 0.9303, 0.4328], ["Ge", 0.2928, 0.303, 0.4319], ["Ge", 0.04, 0.5547, 0.4343], ["Ge", 0.258, 0.7392, 0.4088], ["Ge", 0.4843, 0.0387, 0.4304], ["Ge", 0.7019, 0.2398, 0.4275], ["Ge", 0.5013, 0.5003, 0.4259], ["Ge", 0.7724, 0.7829, 0.4206], ["Ge", 0.1287, 0.3883, 0.3899], ["Ge", 0.3646, 0.1469, 0.383], ["Ge", 0.1154, 0.8838, 0.3851], ["Ge", 0.3885, 0.6125, 0.3746], ["Ge", 0.6226, 0.3816, 0.3799], ["Ge", 0.8715, 0.1229, 0.3943], ["Ge", 0.6054, 0.8868, 0.3882], ["Ge", 0.8823, 0.6297, 0.3859], ["Ge", 0.0012, 0.2489, 0.3478], ["Ge", 0.2475, 0.0059, 0.343], ["Ge", 0.0027, 0.7526, 0.3409], ["Ge", 0.2462, 0.4943, 0.3398], ["Ge", 0.5004, 0.2525, 0.3396], ["Ge", 0.7481, 0.0037, 0.3453], ["Ge", 0.5072, 0.7541, 0.3404], ["Ge", 0.7577, 0.5031, 0.3421], ["Ge", 0.125, 0.125, 0.2991], ["Ge", 0.375, 0.375, 0.2991], ["Ge", 0.125, 0.625, 0.2991], ["Ge", 0.375, 0.875, 0.2991], ["Ge", 0.625, 0.125, 0.2991], ["Ge", 0.875, 0.375, 0.2991], ["Ge", 0.625, 0.625, 0.2991], ["Ge", 0.875, 0.875, 0.2991], ["Ge", 0.0, 0.0, 0.2563], ["Ge", 0.25, 0.25, 0.2563], ["Ge", 0.0, 0.5, 0.2563], ["Ge", 0.25, 0.75, 0.2563], ["Ge", 0.5, 0.0, 0.2563], ["Ge", 0.75, 0.25, 0.2563], ["Ge", 0.5, 0.5, 0.2563], ["Ge", 0.75, 0.75, 0.2563], ["Ge", 0.125, 0.375, 0.2136], ["Ge", 0.375, 0.125, 0.2136], ["Ge", 0.125, 0.875, 0.2136], ["Ge", 0.375, 0.625, 0.2136], ["Ge", 0.625, 0.375, 0.2136], ["Ge", 0.875, 0.125, 0.2136], ["Ge", 0.625, 0.875, 0.2136], ["Ge", 0.875, 0.625, 0.2136], ["Ge", 0.0, 0.25, 0.1709], ["Ge", 0.25, 0.0, 0.1709], ["Ge", 0.0, 0.75, 0.1709], ["Ge", 0.25, 0.5, 0.1709], ["Ge", 0.5, 0.25, 0.1709], ["Ge", 0.75, 0.0, 0.1709], ["Ge", 0.5, 0.75, 0.1709], ["Ge", 0.75, 0.5, 0.1709], ["Ge", 0.125, 0.125, 0.1282], ["Ge", 0.375, 0.375, 0.1282], ["Ge", 0.125, 0.625, 0.1282], ["Ge", 0.375, 0.875, 0.1282], ["Ge", 0.625, 0.125, 0.1282], ["Ge", 0.875, 0.375, 0.1282], ["Ge", 0.625, 0.625, 0.1282], ["Ge", 0.875, 0.875, 0.1282], ["Ge", 0.0013, 0.9986, 0.0821], ["Ge", 0.2426, 0.2609, 0.0873], ["Ge", 0.9898, 0.5088, 0.0848], ["Ge", 0.2503, 0.7596, 0.0845], ["Ge", 0.5024, 0.9968, 0.0835], ["Ge", 0.7506, 0.2567, 0.0835], ["Ge", 0.5023, 0.5017, 0.0856], ["Ge", 0.7474, 0.7594, 0.081], ["Ge", 0.1256, 0.3932, 0.0443], ["Ge", 0.3789, 0.1427, 0.0506], ["Ge", 0.1455, 0.8944, 0.0369], ["Ge", 0.3799, 0.6309, 0.0445], ["Ge", 0.6472, 0.4072, 0.0409], ["Ge", 0.8742, 0.129, 0.0398], ["Ge", 0.6284, 0.8881, 0.0326], ["Ge", 0.8789, 0.6382, 0.0371], ["Ge", 0.032, 0.2395, 0.0031], ["Ge", 0.2633, 0.0603, 0.9954], ["Ge", 0.0567, 0.7282, 0.9983], ["Ge", 0.2125, 0.5587, 0.0054], ["Ge", 0.5108, 0.2707, 0.01], ["Ge", 0.7279, 0.0627, 0.9863], ["Ge", 0.5141, 0.7247, 0.9943], ["Ge", 0.753, 0.5337, 0.9843], ["Al", 0.0264, 0.5937, 0.638], ["N", 0.6175, 0.0123, 0.8282], ["N", 0.0428, 0.684, 0.8244], ["Al", 0.8178, 0.3659, 0.7739], ["N", 0.5885, 0.1002, 0.5394], ["N", 0.6346, 0.6367, 0.9674], ["Al", 0.9089, 0.9708, 0.7394], ["Al", 0.0737, 0.7598, 0.7019], ["Al", 0.7189, 0.35, 0.6861], ["Al", 0.9694, 0.2371, 0.7172], ["N", 0.9699, 0.5122, 0.5899], ["N", 0.2299, 0.4377, 0.7434], ["N", 0.9733, 0.3785, 0.7469], ["O", 0.3737, 0.7876, 0.4402], ["Al", 0.2347, 0.0558, 0.5745], ["N", 0.2097, 0.7967, 0.5134], ["N", 0.1082, 0.1845, 0.6918], ["N", 0.1442, 0.1529, 0.9775], ["Al", 0.6897, 0.5983, 0.5022], ["N", 0.3506, 0.1186, 0.5444], ["N", 0.4357, 0.748, 0.9451], ["N", 0.4486, 0.852, 0.5296], ["Al", 0.3144, 0.7947, 0.5603], ["Al", 0.1353, 0.3968, 0.5015], ["Al", 0.8266, 0.4868, 0.6192], ["N", 0.0406, 0.5445, 0.4917], ["O", 0.017, 0.6139, 0.7187], ["O", 0.4597, 0.2107, 0.8185], ["Al", 0.101, 0.0866, 0.7813], ["N", 0.8187, 0.8284, 0.6363], ["Al", 0.3425, 0.1565, 0.7879], ["N", 0.7005, 0.3053, 0.4802], ["N", 0.3737, 0.7369, 0.6601], ["Al", 0.4932, 0.6515, 0.6334], ["Al", 0.3188, 0.3805, 0.9375], ["Al", 0.8225, 0.7498, 0.8842], ["O", 0.2078, 0.3015, 0.9111], ["Al", 0.2504, 0.1307, 0.5006], ["Al", 0.5807, 0.7002, 0.9188], ["Al", 0.4677, 0.2732, 0.7122], ["Al", 0.3609, 0.6111, 0.9148], ["Al", 0.5736, 0.3044, 0.7995], ["O", 0.0329, 0.0416, 0.9147], ["Al", 0.3951, 0.895, 0.6398], ["N", 0.9275, 0.8693, 0.8771], ["Al", 0.9836, 0.8436, 0.8226], ["Al", 0.6862, 0.1257, 0.7309], ["Al", 0.9349, 0.5598, 0.536], ["Al", 0.7589, 0.0708, 0.8126], ["Al", 0.8287, 0.8196, 0.509], ["N", 0.1911, 0.2268, 0.7786], ["Al", 0.3411, 0.1659, 0.6454], ["Al", 0.0731, 0.1615, 0.6382], ["O", 0.0323, 0.251, 0.8742], ["O", 0.8034, 0.4876, 0.5196], ["N", 0.4306, 0.3685, 0.4488], ["Al", 0.9006, 0.5015, 0.7131], ["O", 0.3951, 0.4568, 0.8993], ["O", 0.9644, 0.1169, 0.7557], ["O", 0.5097, 0.7831, 0.6027], ["N", 0.1752, 0.6397, 0.44], ["N", 0.8698, 0.4076, 0.8242], ["N", 0.6113, 0.2248, 0.6921], ["Al", 0.3677, 0.7297, 0.7148], ["Al", 0.2431, 0.6719, 0.6357], ["Al", 0.1174, 0.382, 0.8765], ["Al", 0.5456, 0.3778, 0.6044], ["N", 0.9552, 0.8949, 0.4857], ["O", 0.017, 0.0113, 0.6362], ["N", 0.623, 0.1059, 0.4482], ["O", 0.6246, 0.625, 0.6626], ["N", 0.7527, 0.0946, 0.619], ["Al", 0.5896, 0.8718, 0.8558], ["O", 0.2506, 0.508, 0.519], ["N", 0.7903, 0.0152, 0.702], ["Al", 0.5998, 0.1198, 0.6453], ["N", 0.5518, 0.1701, 0.899], ["Al", 0.1209, 0.607, 0.9209], ["Al", 0.4593, 0.0141, 0.5234], ["Al", 0.3818, 0.4861, 0.7641], ["N", 0.4893, 0.3683, 0.5476], ["Al", 0.5132, 0.9526, 0.7896], ["N", 0.7859, 0.341, 0.8989], ["O", 0.0052, 0.8727, 0.5717], ["O", 0.3827, 0.8724, 0.7374], ["Al", 0.988, 0.1702, 0.5453], ["Al", 0.2083, 0.6462, 0.83], ["Al", 0.0562, 0.3726, 0.5824], ["N", 0.7178, 0.2204, 0.777], ["N", 0.7795, 0.0655, 0.9357], ["O", 0.2125, 0.1592, 0.6134], ["Al", 0.2221, 0.2774, 0.7203], ["N", 0.3353, 0.3012, 0.6785], ["O", 0.8841, 0.7064, 0.5431], ["O", 0.497, 0.6359, 0.8803], ["Al", 0.8864, 0.2758, 0.8581], ["N", 0.3677, 0.5499, 0.8144], ["N", 0.4866, 0.2108, 0.6166], ["Al", 0.4708, 0.4959, 0.854], ["Al", 0.4403, 0.6919, 0.7978], ["N", 0.208, 0.2684, 0.4765], ["N", 0.5908, 0.9896, 0.7431], ["N", 0.0951, 0.7427, 0.6435], ["O", 0.4033, 0.1479, 0.7368], ["N", 0.7035, 0.7583, 0.7195], ["Al", 0.4345, 0.0057, 0.7105], ["N", 0.0327, 0.9077, 0.7107], ["Al", 0.3171, 0.8969, 0.8509], ["N", 0.3097, 0.0173, 0.6712], ["Al", 0.6557, 0.9127, 0.6982], ["Al", 0.3464, 0.8553, 0.485], ["Al", 0.7313, 0.0531, 0.5651], ["Al", 0.3667, 0.8949, 0.9252], ["Al", 0.8294, 0.2394, 0.6265], ["N", 0.7401, 0.8913, 0.5506], ["N", 0.6015, 0.4269, 0.833], ["Al", 0.0902, 0.1894, 0.9239], ["N", 0.0561, 0.744, 0.9439], ["N", 0.1187, 0.0642, 0.5323], ["O", 0.0918, 0.9534, 0.8092], ["N", 0.4561, 0.9267, 0.8792], ["Al", 0.8522, 0.9839, 0.6512], ["O", 0.218, 0.3973, 0.5908], ["Al", 0.0957, 0.8819, 0.6158], ["N", 0.8094, 0.6039, 0.8679], ["N", 0.9808, 0.2367, 0.6011], ["Al", 0.4765, 0.1472, 0.946], ["N", 0.4324, 0.4953, 0.6179], ["Al", 0.6837, 0.1513, 0.4989], ["Al", 0.8362, 0.3293, 0.514], ["N", 0.4639, 0.6204, 0.7407], ["N", 0.257, 0.9055, 0.5968], ["Al", 0.9567, 0.5547, 0.8464], ["N", 0.178, 0.5291, 0.6579], ["N", 0.3738, 0.0188, 0.4728], ["Al", 0.4738, 0.2076, 0.5613], ["N", 0.8737, 0.5768, 0.6611], ["N", 0.0188, 0.4944, 0.9002], ["Al", 0.499, 0.0874, 0.8568], ["Al", 0.5394, 0.388, 0.4942], ["Al", 0.2944, 0.4229, 0.6422], ["Al", 0.7407, 0.4582, 0.8581], ["N", 0.4099, 0.288, 0.9684], ["N", 0.2476, 0.5308, 0.9527], ["O", 0.9811, 0.2939, 0.9541], ["N", 0.8267, 0.1587, 0.5305], ["N", 0.7101, 0.3761, 0.6223], ["Al", 0.5876, 0.7988, 0.5567], ["O", 0.2141, 0.7024, 0.7225], ["O", 0.7551, 0.7266, 0.4736], ["O", 0.2048, 0.0157, 0.7483], ["Al", 0.8859, 0.0222, 0.896], ["N", 0.5968, 0.1518, 0.9864], ["Al", 0.1809, 0.6399, 0.4959], ["N", 0.7369, 0.4717, 0.7273], ["Al", 0.1176, 0.3792, 0.7814], ["O", 0.4819, 0.3634, 0.7558], ["N", 0.8626, 0.2809, 0.6788], ["N", 0.2268, 0.8864, 0.8957], ["O", 0.1279, 0.4494, 0.8286], ["N", 0.3712, 0.0235, 0.9581], ["Al", 0.2667, 0.9011, 0.777], ["N", 0.8236, 0.1279, 0.8585], ["O", 0.2885, 0.6513, 0.5824], ["Al", 0.1639, 0.5532, 0.714], ["Al", 0.6211, 0.6074, 0.72], ["Al", 0.703, 0.8319, 0.7713], ["O", 0.677, 0.8018, 0.8939], ["N", 0.2984, 0.7759, 0.8106], ["Al", 0.7691, 0.7071, 0.6683], ["Al", 0.7108, 0.1873, 0.9029], ["N", 0.008, 0.3295, 0.5281], ["O", 0.2326, 0.6343, 0.8836], ["N", 0.5787, 0.533, 0.4715], ["Al", 0.8563, 0.8158, 0.5835], ["N", 0.8382, 0.915, 0.7879], ["N", 0.3611, 0.0055, 0.8078], ["Al", 0.9002, 0.4123, 0.9294], ["Al", 0.0744, 0.8821, 0.9097], ["N", 0.5364, 0.9723, 0.6632], ["Al", 0.1561, 0.0188, 0.6988], ["Al", 0.0762, 0.9045, 0.5232], ["O", 0.6375, 0.6593, 0.5457], ["Al", 0.336, 0.4895, 0.5665], ["N", 0.57, 0.795, 0.8038]]}, "structure_after_r2scan": {"lattice_angstrom": [[11.361, 0.0, 0.0], [0.0, 11.361, 0.0], [0.0, 0.0, 33.24]], "sites_fractional": [["Ge", 0.9356, 0.916, 0.435], ["Ge", 0.2859, 0.2868, 0.4333], ["Ge", 0.0327, 0.5413, 0.4357], ["Ge", 0.2546, 0.7224, 0.412], ["Ge", 0.4784, 0.0223, 0.4316], ["Ge", 0.6946, 0.2268, 0.4297], ["Ge", 0.4948, 0.4872, 0.4288], ["Ge", 0.7662, 0.7713, 0.4223], ["Ge", 0.1265, 0.3785, 0.3911], ["Ge", 0.3628, 0.1359, 0.3844], ["Ge", 0.1165, 0.875, 0.3872], ["Ge", 0.3886, 0.603, 0.3751], ["Ge", 0.6206, 0.3729, 0.3811], ["Ge", 0.8682, 0.1149, 0.3944], ["Ge", 0.602, 0.8766, 0.3893], ["Ge", 0.8778, 0.6226, 0.3864], ["Ge", 0.9974, 0.2448, 0.3477], ["Ge", 0.2438, 0.0005, 0.3434], ["Ge", 0.0007, 0.7488, 0.3422], ["Ge", 0.2418, 0.4888, 0.3408], ["Ge", 0.4956, 0.2474, 0.3408], ["Ge", 0.7436, 0.9983, 0.346], ["Ge", 0.5031, 0.7494, 0.3408], ["Ge", 0.7529, 0.4976, 0.3424], ["Ge", 0.125, 0.125, 0.2991], ["Ge", 0.375, 0.375, 0.2991], ["Ge", 0.125, 0.625, 0.2991], ["Ge", 0.375, 0.875, 0.2991], ["Ge", 0.625, 0.125, 0.2991], ["Ge", 0.875, 0.375, 0.2991], ["Ge", 0.625, 0.625, 0.2991], ["Ge", 0.875, 0.875, 0.2991], ["Ge", 0.0, 0.0, 0.2563], ["Ge", 0.25, 0.25, 0.2563], ["Ge", 0.0, 0.5, 0.2563], ["Ge", 0.25, 0.75, 0.2563], ["Ge", 0.5, 0.0, 0.2563], ["Ge", 0.75, 0.25, 0.2563], ["Ge", 0.5, 0.5, 0.2563], ["Ge", 0.75, 0.75, 0.2563], ["Ge", 0.125, 0.375, 0.2136], ["Ge", 0.375, 0.125, 0.2136], ["Ge", 0.125, 0.875, 0.2136], ["Ge", 0.375, 0.625, 0.2136], ["Ge", 0.625, 0.375, 0.2136], ["Ge", 0.875, 0.125, 0.2136], ["Ge", 0.625, 0.875, 0.2136], ["Ge", 0.875, 0.625, 0.2136], ["Ge", 0.0, 0.25, 0.1709], ["Ge", 0.25, 0.0, 0.1709], ["Ge", 0.0, 0.75, 0.1709], ["Ge", 0.25, 0.5, 0.1709], ["Ge", 0.5, 0.25, 0.1709], ["Ge", 0.75, 0.0, 0.1709], ["Ge", 0.5, 0.75, 0.1709], ["Ge", 0.75, 0.5, 0.1709], ["Ge", 0.125, 0.125, 0.1282], ["Ge", 0.375, 0.375, 0.1282], ["Ge", 0.125, 0.625, 0.1282], ["Ge", 0.375, 0.875, 0.1282], ["Ge", 0.625, 0.125, 0.1282], ["Ge", 0.875, 0.375, 0.1282], ["Ge", 0.625, 0.625, 0.1282], ["Ge", 0.875, 0.875, 0.1282], ["Ge", 0.9995, 0.9965, 0.083], ["Ge", 0.2426, 0.2594, 0.0878], ["Ge", 0.9908, 0.5054, 0.0855], ["Ge", 0.2518, 0.7559, 0.0853], ["Ge", 0.5047, 0.9941, 0.0841], ["Ge", 0.75, 0.2533, 0.0844], ["Ge", 0.5028, 0.4986, 0.0863], ["Ge", 0.7485, 0.7559, 0.0816], ["Ge", 0.1211, 0.3841, 0.0447], ["Ge", 0.3713, 0.1311, 0.0505], ["Ge", 0.1375, 0.8832, 0.0386], ["Ge", 0.3758, 0.6223, 0.0457], ["Ge", 0.6449, 0.4, 0.0419], ["Ge", 0.868, 0.1215, 0.041], ["Ge", 0.6235, 0.8767, 0.0335], ["Ge", 0.8765, 0.6313, 0.0383], ["Ge", 0.0248, 0.2289, 0.0052], ["Ge", 0.2494, 0.0403, 0.9976], ["Ge", 0.0569, 0.7116, 0.9997], ["Ge", 0.2105, 0.5462, 0.0071], ["Ge", 0.5096, 0.2611, 0.0097], ["Ge", 0.7202, 0.0441, 0.9897], ["Ge", 0.5111, 0.7098, 0.9964], ["Ge", 0.7521, 0.5216, 0.9857], ["Al", 0.0179, 0.5718, 0.6396], ["N", 0.6079, 0.992, 0.8304], ["N", 0.0331, 0.6655, 0.8285], ["Al", 0.8087, 0.3433, 0.7754], ["N", 0.58, 0.0818, 0.5411], ["N", 0.6318, 0.6228, 0.9695], ["Al", 0.9009, 0.9483, 0.7409], ["Al", 0.0665, 0.7373, 0.7036], ["Al", 0.7109, 0.3261, 0.6875], ["Al", 0.9604, 0.2144, 0.7189], ["N", 0.9615, 0.491, 0.5917], ["N", 0.2207, 0.4153, 0.7453], ["N", 0.9638, 0.3558, 0.7488], ["O", 0.371, 0.7632, 0.4443], ["Al", 0.2261, 0.0343, 0.5762], ["N", 0.2022, 0.778, 0.5156], ["N", 0.0999, 0.1619, 0.6938], ["N", 0.1347, 0.1385, 0.9798], ["Al", 0.6843, 0.5818, 0.5045], ["N", 0.3418, 0.0974, 0.5461], ["N", 0.4294, 0.7275, 0.9473], ["N", 0.4398, 0.8337, 0.5323], ["Al", 0.3054, 0.7747, 0.5624], ["Al", 0.1266, 0.3777, 0.5023], ["Al", 0.8189, 0.463, 0.6211], ["N", 0.033, 0.5256, 0.4934], ["O", 0.0085, 0.5916, 0.721], ["O", 0.4488, 0.1901, 0.8207], ["Al", 0.0913, 0.0652, 0.7832], ["N", 0.81, 0.8057, 0.6379], ["Al", 0.3325, 0.1342, 0.7893], ["N", 0.6927, 0.2906, 0.4825], ["N", 0.3647, 0.7141, 0.6621], ["Al", 0.484, 0.6291, 0.6351], ["Al", 0.307, 0.3607, 0.9385], ["Al", 0.8115, 0.7288, 0.8849], ["O", 0.1974, 0.2796, 0.9128], ["Al", 0.2425, 0.1107, 0.502], ["Al", 0.5735, 0.6803, 0.9205], ["Al", 0.4593, 0.2495, 0.7142], ["Al", 0.3543, 0.5893, 0.9164], ["Al", 0.5639, 0.2822, 0.8007], ["O", 0.0217, 0.0209, 0.9183], ["Al", 0.3876, 0.8712, 0.6413], ["N", 0.9172, 0.8487, 0.8796], ["Al", 0.9713, 0.8272, 0.8242], ["Al", 0.6788, 0.102, 0.7323], ["Al", 0.9277, 0.5411, 0.5378], ["Al", 0.7488, 0.0507, 0.8145], ["Al", 0.8204, 0.802, 0.5105], ["N", 0.182, 0.2054, 0.7807], ["Al", 0.3324, 0.1425, 0.6474], ["Al", 0.0636, 0.1386, 0.6399], ["O", 0.0203, 0.2302, 0.8766], ["O", 0.7963, 0.4697, 0.5216], ["N", 0.421, 0.3575, 0.4509], ["Al", 0.8917, 0.4811, 0.7153], ["O", 0.3837, 0.4337, 0.9003], ["O", 0.9557, 0.0943, 0.7571], ["O", 0.5008, 0.7625, 0.6052], ["N", 0.1677, 0.625, 0.4421], ["N", 0.8593, 0.3873, 0.8263], ["N", 0.6026, 0.2006, 0.6939], ["Al", 0.3593, 0.7067, 0.7164], ["Al", 0.2347, 0.6489, 0.6374], ["Al", 0.107, 0.3598, 0.8777], ["Al", 0.5361, 0.3557, 0.6069], ["N", 0.9483, 0.8767, 0.4877], ["O", 0.0062, 0.9887, 0.6387], ["N", 0.6125, 0.0967, 0.45], ["O", 0.6152, 0.6024, 0.6645], ["N", 0.7433, 0.0719, 0.6205], ["Al", 0.5803, 0.8514, 0.8572], ["O", 0.2422, 0.4875, 0.5208], ["N", 0.7828, 0.9913, 0.7035], ["Al", 0.5909, 0.0973, 0.6465], ["N", 0.5432, 0.1441, 0.9013], ["Al", 0.1146, 0.5868, 0.9221], ["Al", 0.4518, 0.9951, 0.5247], ["Al", 0.3722, 0.4642, 0.7656], ["N", 0.4776, 0.3489, 0.55], ["Al", 0.5054, 0.9313, 0.791], ["N", 0.776, 0.3205, 0.9011], ["O", 0.9971, 0.8519, 0.5736], ["O", 0.3755, 0.8494, 0.7393], ["Al", 0.9799, 0.1505, 0.5467], ["Al", 0.2023, 0.6242, 0.8316], ["Al", 0.0488, 0.3514, 0.5837], ["N", 0.7084, 0.1968, 0.7792], ["N", 0.7697, 0.0479, 0.9386], ["O", 0.2036, 0.1352, 0.6158], ["Al", 0.2123, 0.2559, 0.7219], ["N", 0.3271, 0.2782, 0.6808], ["O", 0.8751, 0.687, 0.5443], ["O", 0.4906, 0.6105, 0.8834], ["Al", 0.8754, 0.2553, 0.8597], ["N", 0.3569, 0.5298, 0.8162], ["N", 0.4769, 0.189, 0.6185], ["Al", 0.4603, 0.4737, 0.8553], ["Al", 0.4316, 0.6711, 0.7986], ["N", 0.2012, 0.249, 0.4779], ["N", 0.5856, 0.9637, 0.7449], ["N", 0.0871, 0.7208, 0.6457], ["O", 0.3989, 0.1231, 0.7393], ["N", 0.6958, 0.7354, 0.721], ["Al", 0.4287, 0.9819, 0.712], ["N", 0.0275, 0.8847, 0.714], ["Al", 0.3095, 0.8757, 0.8526], ["N", 0.3023, 0.9941, 0.6738], ["Al", 0.6488, 0.889, 0.699], ["Al", 0.3394, 0.8369, 0.4874], ["Al", 0.7232, 0.0338, 0.5662], ["Al", 0.3616, 0.8728, 0.9278], ["Al", 0.8209, 0.2161, 0.6276], ["N", 0.7317, 0.8718, 0.5523], ["N", 0.5908, 0.4021, 0.8356], ["Al", 0.0772, 0.1709, 0.9261], ["N", 0.0534, 0.7252, 0.9453], ["N", 0.1107, 0.0451, 0.5341], ["O", 0.0782, 0.9385, 0.8136], ["N", 0.4469, 0.9065, 0.8817], ["Al", 0.8421, 0.9621, 0.6522], ["O", 0.2101, 0.3746, 0.5927], ["Al", 0.0866, 0.8601, 0.6179], ["N", 0.8, 0.5802, 0.8719], ["N", 0.9726, 0.2154, 0.6026], ["Al", 0.467, 0.1244, 0.9485], ["N", 0.4229, 0.4731, 0.6204], ["Al", 0.6742, 0.1361, 0.5008], ["Al", 0.8291, 0.3115, 0.5157], ["N", 0.4556, 0.5985, 0.7429], ["N", 0.2479, 0.8844, 0.5992], ["Al", 0.9465, 0.5326, 0.8491], ["N", 0.1687, 0.5063, 0.6597], ["N", 0.3681, 0.9996, 0.4742], ["Al", 0.464, 0.1872, 0.5631], ["N", 0.8653, 0.5539, 0.663], ["N", 0.0119, 0.474, 0.902], ["Al", 0.4864, 0.0668, 0.8571], ["Al", 0.5287, 0.3717, 0.4966], ["Al", 0.2849, 0.3996, 0.6439], ["Al", 0.7299, 0.4364, 0.86], ["N", 0.402, 0.2679, 0.9694], ["N", 0.2414, 0.5123, 0.9542], ["O", 0.9718, 0.2775, 0.956], ["N", 0.8175, 0.1416, 0.5324], ["N", 0.7019, 0.353, 0.6245], ["Al", 0.5788, 0.7797, 0.559], ["O", 0.2064, 0.6787, 0.7246], ["O", 0.7462, 0.7113, 0.4748], ["O", 0.1972, 0.9943, 0.7513], ["Al", 0.8746, 0.0016, 0.8983], ["N", 0.588, 0.135, 0.9887], ["Al", 0.1738, 0.6205, 0.4979], ["N", 0.729, 0.4476, 0.7295], ["Al", 0.1077, 0.3573, 0.783], ["O", 0.4726, 0.3416, 0.7575], ["N", 0.8539, 0.2549, 0.6802], ["N", 0.2183, 0.8687, 0.8988], ["O", 0.1176, 0.428, 0.8302], ["N", 0.3593, 0.0039, 0.9603], ["Al", 0.2632, 0.8795, 0.7782], ["N", 0.8119, 0.1074, 0.8612], ["O", 0.281, 0.6304, 0.5843], ["Al", 0.155, 0.5301, 0.7155], ["Al", 0.6132, 0.5842, 0.7216], ["Al", 0.6928, 0.8128, 0.772], ["O", 0.6678, 0.7827, 0.8954], ["N", 0.2888, 0.7559, 0.8129], ["Al", 0.7601, 0.6838, 0.6695], ["Al", 0.7035, 0.1676, 0.9045], ["N", 0.0002, 0.3096, 0.5295], ["O", 0.2264, 0.618, 0.8854], ["N", 0.5706, 0.5172, 0.4748], ["Al", 0.8475, 0.7948, 0.585], ["N", 0.8294, 0.8934, 0.79], ["N", 0.3546, 0.9842, 0.8104], ["Al", 0.8902, 0.3954, 0.9308], ["Al", 0.0625, 0.8625, 0.9113], ["N", 0.5287, 0.9495, 0.665], ["Al", 0.1496, 0.9964, 0.7012], ["Al", 0.0691, 0.8852, 0.5253], ["O", 0.6304, 0.6405, 0.5483], ["Al", 0.3281, 0.4665, 0.5682], ["N", 0.5607, 0.774, 0.8059]]}, "definitions": "The barrier for holes is the channel's valence edge less the insulator's, and that for electrons is the insulator's conduction edge less the channel's. By our own rule, the glass's valence edge passes over one filled level for every 20 anions, which in oxides usually puts it 0.2 to 0.7 eV under the highest, and with nitrogen can put it further. Its conduction edge passes over up to as many empty levels that are spread over fewer than ten atoms.", "notes_on_the_results": {"why_null": "Most of this design's stacks have no gap, so charge can cross their interfaces and pin the line-up. The mean barriers are left null, as are those of each stack with no gap."}, "run_times": ["r²SCAN and HSE06 on the channel's crystal in our DFT code (8 atoms): 44 s on 16 vCPUs (Intel Xeon).", "melt, quench and vibrations of the glass with PET-MAD, 6 runs (135 atoms): 2,981 to 3,969 s each on 4 vCPUs (AMD EPYC).", "r²SCAN relaxation of the glass in our DFT code, 6 runs (135 atoms): 101 to 313 s each on 16 vCPUs (AMD EPYC, Intel Xeon).", "levels of the glass in our DFT code, once with HSE06 and twice with dielectric-dependent PBE0, 6 runs (135 atoms): 125 to 267 s each on 16 vCPUs (AMD EPYC).", "melt and quench of the insulator on the channel with PET-MAD, 10 runs (273 atoms): 662 to 1,898 s each on 16 vCPUs (AMD EPYC, Intel Xeon).", "r²SCAN relaxation of the stack in our DFT code, 10 runs (273 atoms): 222 to 711 s each on 16 vCPUs (AMD EPYC, Intel Xeon)."]}